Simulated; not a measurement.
{"series": "Ions by the loss of X from C(O)X, in the gas", "what_changes": "the ligand X", "about": "These values are gathered from the members' own records, and the series may have further members that aren't given here. A pair of members is compared in the methods that have both. The methods disagree on it if two put it in opposite orders, each by more than any stated margin, and it's otherwise too close to tell if one is within that margin. Signs are counted likewise. A percentage is null where the mean size is within the margin. Agreement between methods doesn't show that they're right.", "quantities": [{"quantity": "the threshold at 0 K of dissociative attachment, with the electron on what is lost, in eV", "methods_and_checks": ["A threshold is the least energy that an electron has to bring for the parts at rest, with no barrier or resonance calculated, and a negative one means that the step gives out energy. Single points in PySCF, in a triple-zeta basis with diffuse functions (quadruple zeta for CCSD(T)), on ωB97X-D3(BJ) structures, with a shared spin–orbit shift and, unless the value is vertical, zero-point energy. A member may never have been made. Each ion has the lowest form that any start reached. Other isomers weren't searched for, and may lie lower. Thresholds of attachment aren't checked against measurements."], "members": [{"member": "e⁻ + HCO → CO + H⁻ (X = H)", "ωB97M-V": -0.15, "PBE0-D3(BJ)": 0.28, "r²SCAN-D4": 0.26, "B2GP-PLYP-D3(BJ)": 0.16, "CCSD(T)": -0.13}, {"member": "e⁻ + FCO → CO + F⁻ (X = F)", "ωB97M-V": -1.87, "PBE0-D3(BJ)": -1.42, "r²SCAN-D4": -1.35, "B2GP-PLYP-D3(BJ)": -1.85, "CCSD(T)": -1.94}, {"member": "e⁻ + ClCO → CO + Cl⁻ (X = Cl)", "ωB97M-V": -3.29, "PBE0-D3(BJ)": -2.84, "r²SCAN-D4": -2.78, "B2GP-PLYP-D3(BJ)": -3.2, "CCSD(T)": -3.31}, {"member": "e⁻ + COBr → CO + Br⁻ (X = Br)", "ωB97M-V": -3.38, "PBE0-D3(BJ)": -3.05, "r²SCAN-D4": -2.99, "B2GP-PLYP-D3(BJ)": -3.32, "CCSD(T)": -3.43}], "agreement": {"margin": 0.05, "all methods": {"on_each_member's_sign": {"agree": 3, "disagree": 1}, "on_each_pair's_order": {"agree": 6, "disagree": 0}}, "PBE0-D3(BJ) against ωB97M-V": {"on_each_member's_sign": {"agree": 3, "disagree": 1}, "on_each_pair's_order": {"agree": 6, "disagree": 0}, "mean_difference": 0.415, "mean_absolute_difference_as_percent_of_the_mean_size": 19.1, "mean_absolute_difference_in_changes_between_members_as_percent_of_their_mean_size": 3.4}, "r²SCAN-D4 against ωB97M-V": {"on_each_member's_sign": {"agree": 3, "disagree": 1}, "on_each_pair's_order": {"agree": 6, "disagree": 0}, "mean_difference": 0.458, "mean_absolute_difference_as_percent_of_the_mean_size": 21.1, "mean_absolute_difference_in_changes_between_members_as_percent_of_their_mean_size": 4.4}, "B2GP-PLYP-D3(BJ) against ωB97M-V": {"on_each_member's_sign": {"agree": 3, "disagree": 1}, "on_each_pair's_order": {"agree": 6, "disagree": 0}, "mean_difference": 0.12, "mean_absolute_difference_as_percent_of_the_mean_size": 5.5, "mean_absolute_difference_in_changes_between_members_as_percent_of_their_mean_size": 8.1}, "CCSD(T) against ωB97M-V": {"on_each_member's_sign": {"agree": 4, "disagree": 0}, "on_each_pair's_order": {"agree": 6, "disagree": 0}, "mean_difference": -0.03, "mean_absolute_difference_as_percent_of_the_mean_size": 1.8, "mean_absolute_difference_in_changes_between_members_as_percent_of_their_mean_size": 2.7}}}, {"quantity": "the threshold at 0 K of dissociative ionisation, in eV", "methods_and_checks": ["A threshold is the least energy that an electron has to bring for the parts at rest, with no barrier or resonance calculated, and a negative one means that the step gives out energy. Single points in PySCF, in a triple-zeta basis with diffuse functions (quadruple zeta for CCSD(T)), on ωB97X-D3(BJ) structures, with a shared spin–orbit shift and, unless the value is vertical, zero-point energy. A member may never have been made. Each ion has the lowest form that any start reached. Other isomers weren't searched for, and may lie lower. The check that follows covers only the members that are marked as within it. On 16 measured thresholds of dissociative ionisation (of halomethanes, three hydrides and three carbonyls), ωB97M-V is off by a mean of 0.25 eV (2.1%), which passes the limit of 3% that was set beforehand, as do its trends."], "members": [{"member": "e⁻ + HCO → CO⁺ + H + 2 e⁻ (X = H)", "ωB97M-V": 14.83, "PBE0-D3(BJ)": 14.84, "r²SCAN-D4": 14.78, "B2GP-PLYP-D3(BJ)": 14.69, "CCSD(T)": 14.59}, {"member": "e⁻ + FCO → CO⁺ + F + 2 e⁻ (X = F)", "ωB97M-V": 15.68, "PBE0-D3(BJ)": 15.78, "r²SCAN-D4": 15.77, "B2GP-PLYP-D3(BJ)": 15.53, "CCSD(T)": 15.4}, {"member": "e⁻ + ClCO → CO⁺ + Cl + 2 e⁻ (X = Cl)", "ωB97M-V": 14.51, "PBE0-D3(BJ)": 14.65, "r²SCAN-D4": 14.62, "B2GP-PLYP-D3(BJ)": 14.34, "CCSD(T)": 14.21}, {"member": "e⁻ + COBr → CO⁺ + Br + 2 e⁻ (X = Br)", "ωB97M-V": 14.06, "PBE0-D3(BJ)": 14.19, "r²SCAN-D4": 14.17, "B2GP-PLYP-D3(BJ)": 13.94, "CCSD(T)": 13.83}], "agreement": {"margin": 0.05, "all methods": {"on_each_member's_sign": {"agree": 4, "disagree": 0}, "on_each_pair's_order": {"agree": 6, "disagree": 0}}, "PBE0-D3(BJ) against ωB97M-V": {"on_each_member's_sign": {"agree": 4, "disagree": 0}, "on_each_pair's_order": {"agree": 6, "disagree": 0}, "mean_difference": 0.095, "mean_absolute_difference_as_percent_of_the_mean_size": 0.6, "mean_absolute_difference_in_changes_between_members_as_percent_of_their_mean_size": 8.1}, "r²SCAN-D4 against ωB97M-V": {"on_each_member's_sign": {"agree": 4, "disagree": 0}, "on_each_pair's_order": {"agree": 6, "disagree": 0}, "mean_difference": 0.065, "mean_absolute_difference_as_percent_of_the_mean_size": 0.6, "mean_absolute_difference_in_changes_between_members_as_percent_of_their_mean_size": 9.7}, "B2GP-PLYP-D3(BJ) against ωB97M-V": {"on_each_member's_sign": {"agree": 4, "disagree": 0}, "on_each_pair's_order": {"agree": 6, "disagree": 0}, "mean_difference": -0.145, "mean_absolute_difference_as_percent_of_the_mean_size": 1.0, "mean_absolute_difference_in_changes_between_members_as_percent_of_their_mean_size": 3.1}, "CCSD(T) against ωB97M-V": {"on_each_member's_sign": {"agree": 4, "disagree": 0}, "on_each_pair's_order": {"agree": 6, "disagree": 0}, "mean_difference": -0.262, "mean_absolute_difference_as_percent_of_the_mean_size": 1.8, "mean_absolute_difference_in_changes_between_members_as_percent_of_their_mean_size": 4.8}}}]}